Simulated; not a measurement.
{"fragment": "SiFI3", "formula": "SiFI3", "face": "C49-TiSi₂(021)", "about": "Part of a network of reactions for the thermal atomic layer deposition of TiSi2 on itself. The slab was cut from the crystal at rev-vdW-DF2's lattice (a = 3.537, b = 13.585, c = 3.572 Å), and is 8.6 Å thick, with its lowest 56% of atoms held and Si outermost. In rev-vdW-DF2 it had the lowest surface energy, by only 0.1%, of 34 endings of 9 low-index faces that aren't polar, each in its smallest cell, at chemical potentials midway between those of the film's equilibria with its two neighbouring solids. In rev-vdW-DF2's tests of this slab with Cl, CO and an adatom, a finer k-mesh than the energies' moved an energy of adsorption by up to 0.010 eV (0.7%), a wider cell (where the site was the same) by 0.01 eV (0.8%), and more held layers by 0.04 eV (3.3%), where the percentages are of those energies' mean size. By rev-vdW-DF2's static energies this ending would take up more Si even at the film's Si-poor limit, so a lone fragment here binds to a face that would probably be partly covered. The solid TiSi2 of a cycle's reactions is the usual form, against which this one's static energy is -0.015 eV an atom in rev-vdW-DF2. The film is taken to be this form of the crystal, though it may grow in another, or be amorphous.", "method": "Plane-wave PAW DFT. rev-vdW-DF2 made the structures and vibrations, from starts that learned potentials proposed, and r²SCAN+rVV10, optB88-vdW and RPBE are single points on those structures. optB88-vdW is close kin to rev-vdW-DF2, so their agreement shows little, and RPBE has no dispersion, so it binds large fragments too weakly. A star marks what is adsorbed. Each fragment is alone in its cell on a clean face, where a film that grows is crowded and rough. Energies are electronic, with no zero-point energy unless they say so. The slab is Ti30Si60, with its lowest 50 atoms held, in a cell of 1.36 nm² by 27.5 Å, with a dipole correction. Its k-mesh is 2×2 shifted for structures and 3×3 for energies, which are extrapolated from a Gaussian smearing of 0.2 eV. Each energy had a search for lower electronic states. rev-vdW-DF2's also tested for a magnet, and the other methods have spin only where it found one. Free molecules and solids were relaxed in rev-vdW-DF2 too, in cells and meshes of their own, and each method has one cutoff for them and the slab. Atoms count as bonded within 1.22 times the sum of their covalent radii plus 0.1 Å, and hollows of different stacking aren't told apart. Wavenumbers are with the slab held still, so by the reduced mass the stretch of a bond to one of its atoms is too low, by up to about half where that atom is much the lighter.", "search": "The learned potential PET-MAD relaxed 112 starts, which were made by bringing the free molecule down onto the face, so a form that lies behind a barrier isn't among them. It then tried 96 changes to the lowest. Another learned potential relaxed 144 more starts. DFT relaxed 5 of the proposed structures.", "known_errors": ["Against 9 binding energies of H, O and small molecules on Ru, Rh and Ir, derived from measurements, the mean absolute error was 0.33 eV (29% of the mean size) in rev-vdW-DF2, 0.49 (43%) in r²SCAN+rVV10, 0.33 (29%) in optB88-vdW and 0.29 (25%) in RPBE. In rev-vdW-DF2, all of them were too strong. RPBE's error is mostly that of NH₃ and two alkanes, which it binds too weakly or not at all. In rev-vdW-DF2, 7 differences between them of over 0.2 eV (0.61 on average) were 25% off, and 100% had the right sign. So rev-vdW-DF2 missed our pass mark (0.2 eV and 25%, with differences under 50% off and 85% right in sign). Trends between faces are barely tested. No measured case had a halogen, a precursor or a large ligand, or was on Mo or a compound.", "A random 75 early fragments were searched again, about three times as hard and from another seed. In rev-vdW-DF2 that found a state over 0.1 eV lower (3% of a mean formation energy) in 6 of them, by at most 0.8 eV. The larger ones among them had had about 50 to 65 starts on PET-MAD, where later ones have 112."], "first_starts_that_became_something_else_on_PET-MAD": {"SiFI2* + I*": 1}, "adsorption_energy_eV": {"reaction": "SiFI3(g) → SiFI3*", "rev-vdW-DF2": -0.58, "r²SCAN+rVV10": -0.58, "optB88-vdW": -0.7, "RPBE": 0.29, "range": "0.99 eV, 184% of their mean size (0.12 eV without RPBE)", "signs": "differ, but only by RPBE's"}, "formation_energy_eV": {"reaction": "HF(g) + SiH4(g) + 3 HI(g) → SiFI3* + 4 H2(g)", "rev-vdW-DF2": -3.74, "r²SCAN+rVV10": -3.9, "optB88-vdW": -3.98, "RPBE": -2.52, "range": "1.46 eV, 41% of their mean size (0.24 eV without RPBE)", "signs": "agree"}, "desorption": {"about": "Whole, by detailed balance with an ideal gas, assuming that every collision sticks with no barrier, on 15 sites a nm². It may react sooner. The adsorbate's atoms vibrate harmonically on a rigid slab, with imaginary modes and those under 50 cm⁻¹ raised to that, which understates the entropy of what is loosely bound.", "°C": [200, 300, 400], "rev-vdW-DF2_zero_point_change_on_adsorbing_eV": 0.02, "free_energy_of_adsorption_at_10_Pa_eV": {"rev-vdW-DF2": [0.78, 1.05, 1.31], "r²SCAN+rVV10": [0.78, 1.05, 1.31], "optB88-vdW": [0.65, 0.92, 1.19]}, "log10_rate_constant_per_s": {"rev-vdW-DF2": [11.9, 12.8, 13.3], "r²SCAN+rVV10": [11.9, 12.8, 13.4], "optB88-vdW": [10.5, 11.6, 12.4], "range": [1.4, 1.2, 1.0]}, "unbound_at_this_structure_or_too_weakly_bound_for_a_rate_in": ["RPBE"]}, "in_rev-vdW-DF2": {"bonded": "no bond to the slab", "bonds_to_the_slab_Å": "none, and the nearest contact is 3.82 Å", "own_bonds_Å": {"F1–Si2": 1.6, "Si2–I3": 2.45, "Si2–I4": 2.44, "Si2–I5": 2.45}, "bader_charge_e": -0.01, "bader_charges_e": {"F1": -0.85, "Si2": 2.15, "I3": -0.43, "I4": -0.44, "I5": -0.43}, "work_function_eV": {"clean": 4.95, "with_it": 5.01}, "largest_move_of_a_slab_atom_Å": 0.03, "wavenumbers_cm-1": "6 7 13 21 22 24 68 69 107 175 178 221 398 407 856", "poses_and_their_eV_above_it_on_the_structures_mesh": [["no bond to the slab", 0.0], ["no bond to the slab", 0.03]], "structure_Å": "F1 0.00 0.00 5.57; Si2 -0.17 -0.20 3.99; I3 -0.98 1.90 3.04; I4 -1.78 -2.01 3.65; I5 2.02 -0.77 3.06"}, "doubts": ["Some of these results are doubtful; see the notes after them."], "notes_on_the_results": {"doubts": ["In DFT 2 of its 5 starts didn't stay whole, and the lowest of those became SiFI2* + I*, so this minimum may be a high and short-lived one, whose energy is no guide to how strongly the face binds it."]}, "run_times": ["a search for a fragment's poses with the learned potential PET-MAD (95 atoms): 371 s on 16 vCPUs (AMD EPYC).", "relaxations with a learned potential, and not DFT (95 atoms): 17 s on one shared H100.", "rev-vdW-DF2 relaxation of a slab, 6 runs (90 to 95 atoms): 52 to 527 s each on 16 vCPUs (AMD EPYC, Intel Xeon).", "rev-vdW-DF2 single point on a slab, with a search for lower electronic states, 3 runs (90 to 95 atoms): 22 to 574 s each on 16 vCPUs (AMD EPYC, Intel Xeon).", "r²SCAN+rVV10 single point on a slab, with a search for lower electronic states, 2 runs (90 to 95 atoms): 124 to 259 s each on 16 vCPUs (AMD EPYC, Intel Xeon).", "optB88-vdW single point on a slab, with a search for lower electronic states, 2 runs (90 to 95 atoms): 68 to 119 s each on 16 vCPUs (Intel Xeon).", "RPBE single point on a slab, with a search for lower electronic states, 2 runs (90 to 95 atoms): 33 to 38 s each on 16 vCPUs (AMD EPYC).", "rev-vdW-DF2 force constants of an adsorbate by finite differences in the DFT code (95 atoms): 474 s on 16 vCPUs (AMD EPYC)."]}